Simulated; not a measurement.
{"formula": "Cu2MgSiS4", "space_group": "I-42m", "property": "point defect", "of": {"defect": "interstitial H"}, "method": {"name": "HSE06 supercell at one k-point, with the atoms held where r²SCAN left them after a search in PBEsol, and corrected for its size", "program": "VASP 6.6.1, with our DFT code for the band gap and the permittivities, and pydefect 0.10.1 for the correction", "known_error": "Hydrogen's levels were 0.09 eV from measured ones on average in eight semiconductors."}, "notes": ["Charges from +1 to −1 were calculated, in a supercell of 48 atoms whose images lie 9.9 Å apart. There, at one mean-value k-point, away from Γ, VASP relaxed eleven defect structures with PBEsol, and then, with r²SCAN, the best at each charge that the defect held. A relaxation stops, often at its first step in the second functional, once it is predicted to gain under 4 meV more in the first or 8 meV in the second, and that gain is counted. One that runs out of steps may have up to 50 meV left. The size correction (after Kumagai and Oba) uses a static permittivity of 8.2.", "Only its likeliest places were calculated, so a lower one may have been missed. Only the nearest neighbours are listed, so longer bonds may be left out.", "The remaining notes are on the crystal's structure and ground state.", "r²SCAN puts Cu's and Ag's filled d levels too high, so such a compound's gap is typically 0.6 to 1.1 eV too narrow, and can close."], "caution": "Some of these results are doubtful; see the notes after them.", "structure": {"cell": {"a": 5.391, "c": 10.228}, "sites": [["Cu", "4d", 0, 0.5, 0.25], ["Mg", "2a", 0, 0, 0], ["Si", "2b", 0, 0, 0.5], ["S", "8i", 0.2249, 0.2249, 0.3742]], "relaxed_in": "r²SCAN", "starting_structure": "a calculated one from the Open Quantum Materials Database"}, "values": {"host_band_gap_eV": 2.98, "stable_charges": [1, -1], "transition_levels": [{"charges": "+1/-1", "above_valence_band_eV": 1.27, "below_conduction_band_eV": 1.71}]}, "ground_state": {"method": "r²SCAN", "program": "our DFT code", "energy_above_hull_meV_per_atom": 3, "magnetic_order": "none"}, "notes_on_the_results": {"notes": ["VASP then ran HSE06 on four of the defect's structures and on the perfect cell, with the atoms held. Those are the states that were stable in r²SCAN or might become so, and the hybrid hasn't tested any other charge. The valence-band top is the perfect cell's highest level, moved by r²SCAN's step from its k-point to the true top, and the gap of 3.0 eV is HSE06's by our DFT code.", "As the Fermi level rises through the gap, the defect's charge goes from +1 to −1. (+1/−1) lies 1.27 eV above the valence-band top and 1.71 eV below the conduction-band bottom. It takes more than one electron at once (negative U), and there the charge 0 lies 0.22 eV higher.", "Counting from the valence-band top, the study from r²SCAN's energies, in the same gap, has (+1/−1) at 1.28 eV.", "At a charge of +1, it has 1 S at 1.36 Å. At a charge of −1, it has 1 Si at 1.53 Å and 1 Mg at 2.02 Å.", "HSE06 often makes so wide a gap too narrow, by a few tenths of an eV or, in the widest, by over 2 eV, so levels may lie further from one edge or both than is given, and one just inside the true gap may be missed."]}, "run_times": {"this_property": ["Our DFT code, r²SCAN single point (8 atoms, 75 k-points): 7 s on 4 vCPUs (Intel Xeon).", "Our DFT code, HSE06 single point with band energies (8 atoms, 75 k-points, bands at 4 k-points): 22 s on 16 vCPUs (Intel Xeon).", "Our DFT code, r²SCAN single point with band energies (8 atoms, 147 k-points, bands at 4 k-points): 7 s on 4 vCPUs (Intel Xeon).", "Our DFT code, r²SCAN DFPT Γ-point phonons, permittivity and Born charges with their ground state (8 atoms, 5×5×5 k-mesh, further k-points of its own for the field's response): 21 s on 16 vCPUs (AMD EPYC).", "pydefect, finite-size charge corrections, 18 runs: 1 to 4 s each on 4 vCPUs (AMD EPYC), summing to 44 s.", "Its runs, timed or not, include those on the perfect crystal, and the semilocal search for the defect's structures."]}}